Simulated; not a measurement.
{"formula": "Ag2Zn3", "space_group": "R-3m", "property": "electric field gradients and quadrupole couplings", "method": {"name": "r²SCAN", "program": "dft", "known_error": "In our tests on 74 crystals, 83 quadrupole couplings of various elements lay typically 10% from the measured ones, and within 25% four times in five, though small ones can be far off."}, "notes": ["The gradients are for atoms at rest. Vzz is the tensor's principal value of largest size. A coupling is the size of eQVzz/h, for the isotope's tabulated quadrupole moment Q (Stone, IAEA, INDC(NDS)-0833, 2021). A site's number counts its element's sites in the structure's order."], "caution": "Some of these results are doubtful; see the notes after them.", "values": {"sites": {"Ag": {"Vzz_1e21_V_per_m2": 2.37, "asymmetry": 0.0}, "Zn1": {"Vzz_1e21_V_per_m2": -2.15, "asymmetry": 0.0, "Vzz_axis": "along c", "isotope": "67Zn", "quadrupole_coupling_size_MHz": 6.33, "highest_NQR_line_MHz": 1.9}, "Zn2": {"Vzz_1e21_V_per_m2": -2.15, "asymmetry": 0.0, "Vzz_axis": "along c", "isotope": "67Zn", "quadrupole_coupling_size_MHz": 6.33, "highest_NQR_line_MHz": 1.9}}}, "structure": {"cell": {"a": 2.839, "c": 33.257}, "sites": [["Ag", "6c", 0, 0, 0.4006], ["Zn", "3a", 0, 0, 0], ["Zn", "6c", 0, 0, 0.1986]], "relaxed_in": "r²SCAN", "starting_structure": "a calculated one from the Alexandria database"}, "ground_state": {"method": "r²SCAN", "program": "dft", "energy_above_hull_meV_per_atom": 45, "magnetic_order": "none"}, "notes_on_the_results": {"notes": ["At Zn2, a coarser mesh of k-points changes the gradient by 7%.", "At Ag, a coarser mesh of k-points may change the gradient by up to a quarter, or by 0.04 × 10²¹ V/m² where it is small.", "The remaining notes are on the crystal's structure and ground state.", "Another structure of this formula, one from Alexandria in space group C2/m, lies 13 meV per atom below the crystal."]}, "run_times": {"this_property": ["r²SCAN single point with electric field gradients (5 atoms, 5,400 k-points): 12 s on 16 vCPUs (Intel Xeon).", "r²SCAN single point with electric field gradients (5 atoms, 2,738 k-points): 34 s on 4 vCPUs (Intel Xeon).", "Together these used 5.5 vCPU-minutes."]}}